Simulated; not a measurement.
{"material": "amorphous Nb₇₂Ge₁₄Zr₁₄ oxide", "nominal_atomic_percent": {"Ge": 4.17, "Nb": 21.43, "O": 70.24, "Zr": 4.17}, "how_its_cells_were_made": "The learned potential PET-MAD-S 1.6 cooled 6 melts of about 101 atoms (starting temperature 3000 to 3900 K) at 65 to 87 K/ps, with its pressure corrected to DFT's, to 45% of their starting temperature, and then to 300 K in a few ps. VASP, in r²SCAN+rVV10 without spin, then relaxed each glass's atoms and volume at 0 K. Springs kept the hot anions from pairing. So fast a quench leaves more disorder than a real glass has, and the composition may really crystallise or unmix.", "cell": "Number 4 of 6. One cell's values scatter about the glass's.", "atoms_in_the_cell": {"Ge": 4, "Nb": 22, "O": 71, "Zr": 4}, "structure": {"method": "A learned potential's quench, last relaxed in r²SCAN+rVV10 by our DFT code.", "cubic_cell_side_angstrom": 11.026, "positions_angstrom": {"Ge": [[4.6, 8.25, 11.01], [8.85, 5.52, 3.5], [2.52, 1.62, 8.72], [2.68, 0.74, 0.61]], "Nb": [[8.44, 0.58, 4.51], [5.82, 9.97, 5.74], [5.7, 0.36, 10.34], [2.47, 7.46, 3.7], [4.39, 3.43, 6.5], [8.29, 10.81, 1.22], [0.33, 4.37, 9.11], [2.37, 3.81, 1.77], [5.21, 7.05, 6.55], [2.86, 10.21, 6.55], [7.78, 3.1, 8.02], [9.1, 4.44, 0.36], [5.33, 4.75, 3.77], [10.55, 1.52, 7.07], [9.14, 6.09, 6.57], [1.07, 6.85, 0.17], [0.84, 10.06, 9.33], [4.78, 9.96, 2.39], [8.24, 10.32, 8.38], [6.03, 4.07, 0.22], [9.9, 8.65, 2.5], [7.38, 6.93, 9.58]], "O": [[9.78, 10.61, 6.87], [7.75, 6.84, 5.89], [3.84, 3.78, 2.84], [4.13, 0.01, 5.51], [10.43, 3.38, 10.58], [5.7, 8.18, 5.08], [6.92, 0.64, 5.53], [4.56, 9.14, 7.04], [4.18, 9.99, 10.93], [1.89, 6.99, 1.99], [0.71, 2.57, 6.14], [5.26, 5.35, 5.75], [10.6, 7.61, 1.15], [8.26, 4.27, 6.73], [5.79, 4.91, 1.83], [8.26, 8.62, 9.19], [9.39, 9.96, 4.3], [1.95, 3.37, 9.17], [7.25, 4.95, 3.85], [3.46, 6.82, 7.22], [5.99, 10.23, 3.73], [9.92, 5.11, 4.85], [5.11, 8.24, 1.67], [3.97, 6.35, 3.74], [5.62, 5.57, 10.15], [10.49, 7.56, 6.34], [7.86, 0.07, 10.4], [1.15, 4.11, 3.13], [4.08, 3.81, 0.17], [4.2, 4.44, 8.06], [6.1, 2.74, 7.46], [7.72, 4.06, 9.65], [5.33, 3.15, 4.76], [1.65, 6.02, 9.07], [5.98, 2.16, 10.48], [7.35, 9.55, 6.86], [1.18, 11.02, 6.0], [2.86, 4.01, 5.62], [0.78, 1.09, 8.57], [1.89, 5.0, 0.33], [6.24, 6.77, 8.01], [10.63, 5.77, 10.37], [0.43, 8.6, 3.67], [10.09, 10.29, 9.37], [3.56, 1.34, 10.18], [3.37, 7.08, 10.66], [1.4, 10.83, 11.0], [10.18, 3.16, 8.11], [8.05, 6.11, 0.14], [8.59, 1.33, 7.99], [1.81, 2.17, 1.17], [9.69, 4.86, 2.1], [8.16, 1.05, 2.71], [6.26, 10.92, 8.65], [2.71, 10.73, 8.42], [2.15, 8.61, 5.62], [9.51, 1.81, 5.31], [8.82, 6.26, 8.44], [1.05, 8.93, 7.75], [7.74, 3.36, 1.02], [0.31, 5.18, 7.17], [10.1, 10.41, 1.55], [8.0, 9.12, 1.82], [3.64, 0.46, 2.02], [8.94, 7.24, 3.34], [6.09, 8.27, 10.17], [3.43, 1.91, 7.27], [6.18, 10.94, 1.17], [3.32, 9.13, 3.36], [1.56, 6.3, 5.06], [1.16, 8.41, 10.26]], "Zr": [[3.52, 5.16, 9.77], [0.91, 4.32, 5.13], [1.48, 6.97, 7.11], [10.99, 9.38, 5.6]]}}, "density": {"method": "The volume that VASP's r²SCAN+rVV10 gave after the learned potential's quench.", "known_error": "It was 4% from the measured density (root mean square) in 45 oxide glasses and dense films.", "g_per_cm3": 4.75}, "thermal_conductivity": {"method": "Calculated by the harmonic theory of Allen and Feldman, in r²SCAN+rVV10 without spin, by our plane-wave PAW DFT code. That relaxed the cell's atoms again at its volume, to 0.003 eV/Å, and found its force constants by perturbation theory, at 500 eV and Γ. They were interpolated to 4×4×4 wavevectors, with the long-ranged forces of the Born charges. A mode's diffusivity sums its couplings to the others by the heat flux, and we gave that sum's delta function a Gaussian's standard deviation of 1.1 meV, which is four spacings of the lower half of the modes. The modes have Bose–Einstein statistics, and the structure is frozen at every temperature. Anharmonicity, the long free paths of sound waves, any electrons' heat and a film's interfaces are left out.", "known_error": "It usually reads low, and it failed its check on films. For about 55 bulk oxide glasses at room temperature, it gave a median 0.8 of the measured value, and 0.65 to 1.1 for eight in ten. About a quarter of those were measured as diffusivities, which we multiplied by our own heat capacities. For 19 oxide and nitride films the median was 0.8 too, but that range was 0.5 to 1.6, and it predicted the changes between one laboratory's films no better than assuming none. In–Zn and In–Ga–Zn oxides read 0.45 to 0.75, and no oxide of Hf or Zr could be checked. Other temperatures are nearly unchecked, and the cold values can be much lower still, as Si₃N₄'s was at 100 K.", "cautions": ["Some of these results are doubtful; see the notes after them."], "at_300_k_w_per_m_k": 0.9, "along_x_y_and_z_at_300_k_w_per_m_k": [0.925, 0.841, 0.935], "by_temperature_w_per_m_k": {"100 K": 0.457, "150 K": 0.629, "200 K": 0.75, "250 K": 0.837, "300 K": 0.9, "400 K": 0.981, "500 K": 1.03, "600 K": 1.06}, "notes_on_the_results": {"cautions": ["In this cell, some interpolated modes away from Γ are imaginary, and are left out."]}}, "dielectric_response": {"method": "Perturbation theory in r²SCAN+rVV10 by our DFT code, on a shifted 2×2×2 mesh, with the ions' part from the harmonic modes at Γ. One soft mode can dominate that part in a cell.", "known_error": "These weren't themselves checked against measurements. In 356 oxide cells both constants were a median 2% above those of a method in VASP, whose static constant erred by about 25% against measured oxides. That one was 1.6 to 1.8 times too high for five of nine films with much La or Zr, and only 0.4 to 0.6 of the four highest measured constants, those of Nb₂O₅, SrTa₂O₆, LaLuO₃ and a bismuth borate.", "electronic_dielectric_constant": 4.68, "static_dielectric_constant": 24.8, "mean_born_charges_e": {"Ge": 4.2, "Nb": 6.2, "O": -2.46, "Zr": 5.39}}, "run_times": ["r²SCAN+rVV10 relaxation, perturbation theory with a field and Allen–Feldman sums in our DFT code (101 atoms): 589 s on 16 vCPUs (AMD EPYC)."]}